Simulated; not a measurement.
{"formula": "CaPtSi", "space_group": "P2_1/c", "property": "Bader charges", "method": {"name": "r²SCAN, with Bader's analysis of the density", "program": "our DFT code", "known_error": "In our tests on over 100 crystals, our DFT code's and VASP's mean charges of an element differed by 0.01 e in the median, and by about 0.3 e at most, in perchlorates, where our DFT code's match a calculation with all the electrons."}, "notes": ["A Bader charge is not an oxidation state: in a salt it's usually smaller, and in an alloy it also counts how the atoms share the space.", "Our own script averages the atoms' charges, and gives any maximum of the density on a bond between two like atoms of a non-metal or metalloid to those atoms.", "Electrons between the atoms, as in an electride, count as an atom's unless the density has a maximum there.", "The values leave out spin–orbit coupling.", "The remaining notes are on the crystal's structure and ground state.", "A real form can lie above another if it is made at high pressure or temperature. DFT can also misrank two forms, as r²SCAN puts rutile above anatase, and hcp Co above bcc."], "structure": {"cell": {"a": 5.935, "b": 5.9, "c": 7.699, "beta": 117.79}, "sites": [["Ca", "4e", 0.2039, 0.1299, 0.3868], ["Pt", "4e", 0.3759, 0.6078, 0.3095], ["Si", "4e", 0.2381, 0.6221, 0.5556]], "relaxed_in": "r²SCAN", "starting_structure": "a calculated one from the Materials Project"}, "values": {"mean_charges_e": {"Ca": 1.42, "Pt": -1.81, "Si": 0.4}, "mean_basin_volumes_Å3": {"Ca": 13.4, "Pt": 28.8, "Si": 17.4}}, "ground_state": {"method": "r²SCAN", "program": "our DFT code", "energy_above_hull_meV_per_atom": 23, "magnetic_order": "none"}, "notes_on_the_results": {"notes": ["The remaining notes are on the crystal's structure and ground state.", "The crystal lies 23 meV per atom above another structure of this formula, one from the Materials Project in space group P2_13."]}, "run_times": {"this_property": ["Our DFT code, r²SCAN single point with Bader charges (12 atoms, 392 k-points): 20 s on 16 vCPUs (AMD EPYC)."]}}